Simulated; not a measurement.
{"formula": "CsYbBr3", "space_group": "Pm-3m", "property": "refractive index and optical absorption", "method": {"name": "r²SCAN+rVV10 by independent particles, moved to HSE06's gap, without excitons, local fields, phonons or spin–orbit coupling", "program": "dft", "known_error": "We have no test on compounds of ytterbium, and in our tests on 54 other crystals with direct gaps over 1.2 eV, it missed the refractive index measured below the gap by 3% on average."}, "notes": ["The onsets share the error of HSE06's gap. In our tests on two compounds of divalent ytterbium, HSE06's gap without spin–orbit coupling was 0.3 and 0.85 eV narrower than the measured one.", "HSE06 puts ytterbium's filled 4f levels too high, so a gap that starts from them is too narrow, and far too narrow with the coupling.", "The remaining notes are on the crystal's structure and ground state.", "r²SCAN binds trivalent Yb too weakly, by about 0.6 eV for each Yb atom beyond its usual error, and divalent YbCl₂ by 0.4, in our tests against measurement.", "r²SCAN puts ytterbium's filled 4f states too high, so the real gap may be much wider than r²SCAN's.", "With spin–orbit coupling a gap in r²SCAN+rVV10 is usually too narrow, so it needn't be nearer the real one than the gap without."], "caution": "Some of these results are doubtful; see the notes after them.", "structure": {"cell": {"a": 5.651}, "sites": [["Cs", "1a", 0, 0, 0], ["Yb", "1b", 0.5, 0.5, 0.5], ["Br", "3c", 0, 0.5, 0.5]], "relaxed_in": "r²SCAN+rVV10", "starting_structure": "a calculated one from the Materials Project"}, "values": {"refractive_index_at_long_wavelengths": 1.76, "electronic_permittivity": 3.08, "refractive_index_at_589_nm": 1.8, "abbe_number": 19, "onset_of_direct_absorption_at_1_per_μm_eV": 3.34, "onset_above_band_gap_eV": 0.35, "onset_of_direct_absorption_at_10_per_μm_eV": 3.6, "direct_absorption_at_589_nm_per_μm": 0, "efficiency_of_an_ideal_solar_cell_0.5_μm_thick_by_direct_absorption_percent": 2.7}, "ground_state": {"method": "r²SCAN+rVV10", "program": "dft", "energy_above_hull_meV_per_atom": 0, "magnetic_order": "none"}, "notes_on_the_results": {"notes": ["The shift to HSE06's gap, of 2.11 eV, is probably set by d or f levels. It would then be false for the other transitions, and this spectrum far from the real one.", "Every transition is moved up by 2.11 eV, which makes the least direct gap 2.99 eV, as in HSE06. That is also its band gap.", "The transition across r²SCAN+rVV10's least direct gap, at Γ, is weak: its Kane energy 2|p|²/m is 0.09 eV, as a mean over polarisations. That is summed over the 3 transitions within about 0.03 eV of the lowest. No transition at that point up to 3.0 eV higher has a mean Kane energy of 1 eV.", "Direct absorption that is under 1 per μm, but can still matter in a thick piece, begins at the least direct gap of 2.99 eV.", "Up to 10 eV, the mean ε₂, smoothed, has peaks of 1.2 at 3.7 eV, 0.62 at 6.0 eV and 6.4 at 9.1 eV.", "Sunlight (AM1.5G) offers 1.9 mA/cm² above the band gap of 2.99 eV, of which a film 500 nm thick on a mirror, with no reflection at its front, absorbs 1.1. With only the radiative loss of a perfect absorber with that gap, a film's efficiency would be 2.7%. That is as uncertain as the absorption near the edge.", "The shift exceeds the gap that it corrects, so the strength of the absorption near the edge is uncertain. r²SCAN+rVV10 misplaces the f levels of Yb, so the transitions from or to them are unreliable.", "Spin–orbit coupling, which is left out, narrows the least direct gap by 0.63 eV, and may move the onsets by as much. The Abbe number would be lower, with the edge so near to blue light. A solar cell's efficiency could be far from this one."]}, "run_times": {"this_property": ["HSE06 single point with band energies (5 atoms, 5×5×5 k-mesh, bands at 3 k-points): 38 s on 16 vCPUs (AMD EPYC).", "r²SCAN+rVV10 single point with independent-particle optics, 2 runs (5 atoms, 256 k-points): 11 s (1 k-point for the optics, 15 empty bands) and 61 s (37 empty bands) on 4 vCPUs (AMD EPYC).", "Together these used 15 vCPU-minutes."]}}